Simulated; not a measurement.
{"formula": "CaCO3", "space_group": "R-3c", "property": "elastic stiffness", "method": {"name": "r²SCAN, from the stresses under strains of about 1% with the atoms relaxed, at 0 K", "program": "dft", "known_error": "In our tests of r²SCAN on semiconductors and insulators without moments, the bulk modulus was typically 6% from the measured one (167 crystals), and the shear modulus 4%, mostly too high (57)."}, "notes": ["The constants are the independent ones, in Voigt's notation, with x along a and y in the plane of a and b.", "The first three moduli are a polycrystal's, as Hill's means of Reuss's and Voigt's bounds, and they give the sound speeds and the Debye temperature. The hydrostatic bulk modulus is a single crystal's, in the limit of zero pressure. The minimum conductivity is Cahill's estimate of what vibrations alone would carry in the same solid fully disordered, at high temperature, and isn't the crystal's.", "An elastically stable crystal can still have unstable vibrations.", "The remaining notes are on the crystal's structure and ground state.", "The gap in r²SCAN is typically 20 to 30% too narrow, by our tests."], "structure": {"cell": {"a": 5.003, "c": 16.966}, "sites": [["Ca", "6b", 0, 0, 0], ["C", "6a", 0, 0, 0.25], ["O", "18e", 0.2571, 0, 0.25]], "relaxed_in": "r²SCAN", "starting_structure": "a calculated one from the Materials Project"}, "values": {"bulk_modulus_GPa": 83.2, "shear_modulus_GPa": 33.7, "young_modulus_GPa": 89.0, "poisson_ratio": 0.32, "elastically_stable": true, "elastic_constants_GPa": {"C11": 160, "C12": 65.8, "C13": 60.7, "C33": 89.6, "C44": 36.0, "C14": 21.2}, "density_g_per_cm3": 2.71, "hydrostatic_bulk_modulus_GPa": 79.3, "bulk_modulus_bounds_GPa": [79.3, 87.1], "shear_modulus_bounds_GPa": [28.7, 38.6], "universal_anisotropy_index": 1.8, "bulk_over_shear_modulus": 2.47, "young_moduli_along_x_y_z_GPa": [93.3, 93.3, 57.0], "linear_compressibilities_along_x_y_z_per_TPa": [2.25, 2.25, 8.11], "longitudinal_sound_speed_km_per_s": 6.87, "transverse_sound_speed_km_per_s": 3.52, "mean_sound_speed_km_per_s": 3.95, "debye_temperature_K": 510, "minimum_lattice_thermal_conductivity_W_per_m_K": 1.5}, "measured": ["The measured bulk modulus is 76.1 GPa, a Voigt–Reuss–Hill average, at room temperature, from elastic constants by Brillouin spectroscopy, on a single crystal (Chen et al., American Mineralogist, 2001).", "The measured isotropic shear modulus is 32.8 GPa, a Voigt–Reuss–Hill average, at room temperature, from elastic constants by Brillouin spectroscopy, on a single crystal (Chen et al., American Mineralogist, 2001).", "The measured isotropic Poisson's ratio is 0.309, at room temperature, from the bulk and shear moduli (assessed by Schmitt, Treatise on Geophysics, 2015).", "The measured hardness is 1.08 GPa, a mean Vickers hardness, by microindentation, on polished sections of the mineral (Young, thesis, 1961).", "The measured longitudinal speed of sound is 6.53 km/s, from the elastic constants, on a single crystal (quoted by Kieffer, Reviews of Geophysics and Space Physics, 1979).", "The measured transverse speed of sound is 3.44 km/s, from the bulk and shear moduli (assessed by Schmitt, Treatise on Geophysics, 2015).", "The measured elastic constants are C₁₁ = 149.4 GPa, C₁₂ = 57.9 GPa, C₁₃ = 53.5 GPa, C₃₃ = 85.2 GPa and C₄₄ = 34.1 GPa, at room temperature, by Brillouin spectroscopy, on a single crystal (Chen et al., American Mineralogist, 2001).", "The measured elastic constant C₆₆ is 46 GPa, at room temperature, by Brillouin spectroscopy, on a natural crystal (quoted by Pennacchioni, thesis, 2022).", "Crystals usually soften as they warm, so a modulus that is measured at room temperature tends to lie below the true one at 0 K.", "A hardness depends on the load, and on the sample's defects and grain size.", "Measured: C11 146.26 GPa (calcite, single crystal, 298 K).", "Measured: C11 144 GPa (single crystal, at 273 or 293 K).", "Measured: C11 144 GPa (calcite).", "Measured: C12 53.9 GPa (calcite).", "Measured: C12 55.4 GPa (calcite, single crystal, 298 K).", "Measured: C13 53.32 GPa (calcite, single crystal, 348 K).", "Measured: C13 51.2 GPa (calcite, single crystal).", "Measured: C33 84 GPa (calcite).", "Measured: C33 85.57 GPa (calcite, single crystal, 300 K).", "Measured: C33 85.3 GPa (calcite, single crystal).", "Measured: C44 32.69 GPa (calcite, single crystal, 300 K).", "Measured: C44 34.2 GPa (calcite, single crystal, 298 K).", "Measured: C44 34.1 GPa (calcite, single crystal).", "Measured: Debye temperature 498.6 K (calcite, single crystal, 298 K, from elastic constants, Hill average from single-crystal elastic constants, ultrasonic pulse).", "Measured: Debye temperature 487 K (from elastic constants).", "Measured: Debye temperature 495 K (298 K, from elastic constants, sound velocities).", "Measured: Poisson's ratio 0.31 (calcite).", "Measured: Poisson's ratio 0.31 (calcite, isotropic average).", "Measured: Poisson's ratio 0.316 (calcite, 298 K, Hill average from measured single-crystal stiffnesses, ultrasonic pulse).", "Measured: Young's modulus 88.3 GPa (polycrystal, compacted powder, extrapolated to zero porosity, four-point beam bending).", "Measured: Young's modulus 84.3 GPa (calcite).", "Measured: Young's modulus 84 GPa (calcite, polycrystal, quasi-isotropic average).", "Measured: bulk modulus 74.7 GPa (adiabatic).", "Measured: bulk modulus 73.2 GPa (calcite).", "Measured: bulk modulus 74 GPa (calcite).", "Measured: density 2.7 g/cm³ (298 K).", "Measured: density 2.7 g/cm³ (calcite (Iceland spar), 290 K).", "Measured: longitudinal speed of sound 6600 m/s, or 6.6 km/s (calcite, average velocity for the mineral).", "Measured: longitudinal speed of sound 6.26 km/s (calcite, isotropic polycrystal average).", "Measured: longitudinal speed of sound 6.539 km/s (295 K, Voigt-Reuss-Hill average of measured elastic constants).", "Measured: shear modulus 31.7 GPa (calcite).", "Measured: shear modulus 32.8 GPa (calcite, aggregate average from elastic constants).", "Measured: shear modulus 31.81 GPa (calcite, 298 K, Hill average of single-crystal stiffnesses, ultrasonic pulse).", "Measured: transverse speed of sound 3.36 km/s (calcite, isotropic polycrystal average).", "Measured: transverse speed of sound 3.39 km/s (calcite, mean value for mineral).", "Measured: transverse speed of sound 3.44 km/s (calcite, isotropic average)."], "ground_state": {"method": "r²SCAN", "program": "dft", "energy_above_hull_meV_per_atom": 0, "magnetic_order": "none"}, "notes_on_the_results": {"notes": ["The remaining notes are on the crystal's structure and ground state.", "The crystal's relaxation began in space group P2_1/c with 20 atoms in the primitive cell, and ended within 0.03 Å of the higher symmetry of space group R-3c."]}, "run_times": {"this_property": ["r²SCAN relaxation in a fixed cell for the elastic constants, 4 runs (10 atoms, 196 k-points): from 7 s to 10 s (both of those: 4 steps) on 16 vCPUs (AMD EPYC), summing to 33 s.", "r²SCAN relaxation in a fixed cell for the elastic constants (10 atoms, 196 k-points, 1 step): 8 s on 4 vCPUs (AMD EPYC).", "Together these used 9.3 vCPU-minutes."]}}